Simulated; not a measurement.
{"step": "CHCCHCHCHCC* → CCCHCHCHCC* + H*", "face": "Rh(100)", "about": "Part of a network of reactions for the thermal atomic layer deposition of Rh on itself. The slab was cut from the crystal at rev-vdW-DF2's lattice (a = 3.811 Å), and is 7.6 Å thick, with its lowest 60% of atoms held. In rev-vdW-DF2 its surface energy is 14% above that of the lowest face that was tried, (111). In rev-vdW-DF2's tests of this slab with Cl, CO and an adatom, a finer k-mesh than the energies' moved an energy of adsorption by up to 0.01 eV (0.6%), a wider cell (where the site was the same) by 0.007 eV (0.4%), and more held layers by 0.02 eV (1.1%), where the percentages are of those energies' mean size.", "method": "Plane-wave PAW DFT in our DFT code. rev-vdW-DF2 made the structures and vibrations, from starts that learned potentials proposed, and r²SCAN+rVV10, optB88-vdW and RPBE are single points on those structures. optB88-vdW is close kin to rev-vdW-DF2, so their agreement shows little, and RPBE has no dispersion, so it binds large fragments too weakly. A star marks what is adsorbed. Each fragment is alone in its cell on a clean face, where a film that grows is crowded and rough. Energies are electronic, with no zero-point energy unless they say so. The slab is Rh80, with its lowest 48 atoms held, in a cell of 1.16 nm² by 25 Å, with a dipole correction. Its k-mesh is 2×2 shifted for structures and 3×3 for energies, which are extrapolated from a Gaussian smearing of 0.2 eV. Each energy had a search for lower electronic states. rev-vdW-DF2's also tested for a magnet, and the other methods have spin only where it found one. Wavenumbers are with the slab held still, so by the reduced mass the stretch of a bond to one of its atoms is too low, by up to about half where that atom is much the lighter. Reactants and products are each at their lowest found, and apart, from runs that aren't among those timed here. Atoms count as bonded within 1.22 times the sum of their covalent radii plus 0.1 Å, and hollows of different stacking aren't told apart.", "search": "The learned potential PET-MAD began 18 scans and 40 guesses with the bonds half made, and refined the lowest, which it also tried at 24 other places. Another learned potential climbed from 32 copies of the lowest tops. DFT tried 4 of the lowest paths, and a lower one may exist. Moves between sites and conformers are taken to be faster than the step. One calculator jumped between all these structures, which is the likely cause of any warning on its trajectory's energy.", "known_errors": ["Against 15 barriers of small molecules on Ru, Rh, Ir and NiAl, derived from measurements (three are those of functionals that match molecular beams, one of them RPBE), the mean absolute error was 0.41 eV (46% of the mean size) in rev-vdW-DF2, 0.50 (55%) in r²SCAN+rVV10, 0.35 (39%) in optB88-vdW and 0.16 (18%) in RPBE. On average rev-vdW-DF2 put the 7 from the gas 0.56 eV (77%) too low, the 5 splittings on the surface 0.29 eV (31%) too low and the 3 recombinations 0.28 eV (22%) too high. In rev-vdW-DF2, 29 differences between them of over 0.2 eV (0.87 on average) were 58% off, and 86% had the right sign. So rev-vdW-DF2 missed our pass mark (0.2 eV and 25%, with differences under 50% off and 85% right in sign). RPBE met it. Trends between faces are barely tested. No measured case had a halogen, a precursor or a large ligand, or was on Mo or a silicide.", "A random 162 steps were searched again on PET-MAD alone, about three times as hard and from another seed. In rev-vdW-DF2 its top was over 0.1 eV lower (about 14% of a typical barrier) in 24, and that much higher in 11. Only 10 of the lower ones were converged saddles that lead to the products, and those were at most 0.5 eV lower.", "As a test of the program alone, VASP made r²SCAN+rVV10 single points on the same structures for 1099 steps of smaller fragments without spin. Its barriers differed from our DFT code's by a mean 0.004 eV (0.6% of their mean size), and by at most 0.03."], "outcome": "The top is a saddle that was converged on DFT's forces, with a negative curvature along its mode. DFT relaxations from its two sides gave the structures before and after it. Those could stop at 0.05 eV/Å, so either may be a shelf and no true minimum.", "top_above_the_reactants_eV": {"rev-vdW-DF2": 0.92, "r²SCAN+rVV10": 0.88, "optB88-vdW": 0.98, "RPBE": 0.98, "range": "0.10 eV, 11% of their mean size (0.10 eV without RPBE)"}, "reaction_energy_eV": {"rev-vdW-DF2": 0.28, "r²SCAN+rVV10": 0.18, "optB88-vdW": 0.33, "RPBE": 0.34, "range": "0.16 eV, 57% of their mean size (0.15 eV without RPBE)", "signs": "agree"}, "rates": {"about": "By transition-state theory, at kT/h over the highest in free energy of the top and the two sides, with no tunnelling, diffusion or count of equivalent paths. Where two fragments meet, a constant is per site, and is to be multiplied by both coverages. The adsorbate's atoms vibrate harmonically on a rigid slab, with imaginary modes and those under 50 cm⁻¹ raised to that, which understates the entropy of what is loosely bound.", "°C": [200, 300, 400], "forward": {"rev-vdW-DF2_zero_point_change_to_the_top_eV": -0.14, "rev-vdW-DF2_prefactor_over_the_top_at_300_°C_per_s": "1.2e+13", "log10_rate_constant_per_s": {"rev-vdW-DF2": [4.7, 6.2, 7.3], "r²SCAN+rVV10": [5.1, 6.5, 7.6], "optB88-vdW": [4.0, 5.7, 6.8], "RPBE": [4.1, 5.7, 6.8], "range": [1.1, 0.8, 0.8], "range_without_RPBE": [1.1, 0.8, 0.8]}}, "backward": {"rev-vdW-DF2_zero_point_change_to_the_top_eV": -0.01, "rev-vdW-DF2_prefactor_over_the_top_at_300_°C_per_s": "6.2e+12", "log10_rate_constant_per_s": {"rev-vdW-DF2": [6.1, 7.3, 8.1], "r²SCAN+rVV10": [5.4, 6.7, 7.7], "optB88-vdW": [6.0, 7.2, 8.1], "RPBE": [6.1, 7.3, 8.1], "range": [0.7, 0.6, 0.4], "range_without_RPBE": [0.7, 0.6, 0.4]}}}, "in_rev-vdW-DF2": {"apart": {"CHCCHCHCHCC*": "C to 4 Rh; C to 2 Rh (×3); C to 1 Rh (×3)", "CCCHCHCHCC*": "C to 4 Rh (×2); C to 2 Rh (×2); C to 1 Rh (×3)", "H*": "H to 2 Rh"}, "along_the_path": {"before": {"eV_against_the_top_on_the_structures_mesh": -0.88, "parting_C10–H11_Å": 1.1, "bonded": "C to 4 Rh; C to 2 Rh (×3); C to 1 Rh (×3)"}, "top": {"eV_against_the_top_on_the_structures_mesh": 0.0, "parting_C10–H11_Å": 1.58, "bonded": "C to 4 Rh (×2); C to 2 Rh (×2); C to 1 Rh (×3); H to 1 Rh"}, "after": {"eV_against_the_top_on_the_structures_mesh": -0.64, "parting_C10–H11_Å": 2.9, "bonded": "C to 4 Rh (×2); C to 2 Rh (×2); C to 1 Rh (×3); H to 2 Rh"}}, "at_the_top": {"bonds_to_the_slab_Å": {"C1–Rh(s)": [1.96, 1.98, 2.42, 2.5], "C2–Rh(s)": [2.03, 2.09], "C3–Rh(s)": [2.19], "C5–Rh(s)": [2.26], "C7–Rh(s)": [2.18], "C9–Rh(s)": [2.02, 2.1], "C10–Rh(s)": [1.97, 1.98, 2.52, 2.53], "H11–Rh(s)": [1.64]}, "own_bonds_Å": {"C1–C2": 1.38, "C2–C3": 1.42, "C3–C5": 1.46, "C5–C7": 1.46, "C7–C9": 1.43, "C9–C10": 1.39}, "bader_charge_e": -0.88, "bader_charges_e": {"C1": -0.26, "C2": -0.25, "C3": -0.02, "C5": -0.06, "C7": -0.04, "C9": -0.22, "C10": -0.24}, "work_function_eV": {"clean": 5.37, "with_it": 4.78}, "d_band_centre_of_the_bonded_atoms_when_clean_eV": -1.69, "largest_move_of_a_slab_atom_Å": 0.25, "wavenumbers_cm-1": "798i 147 202 286 332 336 377 398 412 438 465 482 491 524 537 632 736 786 801 854 902 943 1057 1130 1245 1295 1335 1424 1454 1785 3027 3037 3049", "structure_Å": "C1 0.00 0.00 1.13; C2 -1.31 -0.03 1.57; C3 -2.30 -0.89 2.12; H4 -1.99 -1.73 2.75; C5 -3.71 -0.51 2.14; H6 -4.35 -1.13 2.78; C7 -4.06 0.91 2.11; H8 -4.90 1.24 2.74; C9 -3.18 1.88 1.55; C10 -3.22 3.22 1.18; H11 -4.41 4.06 1.80; Rh(s) -1.73 1.43 0.21; Rh(s) -1.77 -1.40 0.05; Rh(s) 0.96 1.40 0.11; Rh(s) 0.99 -1.33 0.09; Rh(s) -4.43 -1.24 0.13; Rh(s) -4.56 1.42 0.04; Rh(s) -4.58 4.24 0.18; Rh(s) -1.80 4.11 0.12"}}, "run_times": ["a search for a fragment's poses with the learned potential PET-MAD (91 atoms): 1,094 s on 16 vCPUs (Intel Xeon).", "a search for a step's saddles with the learned potential PET-MAD (91 atoms): 587 s on 16 vCPUs (Intel Xeon).", "rev-vdW-DF2 search for a saddle and its ends in our DFT code, with the learned potential PET-MAD choosing the steps, 2 runs (91 atoms): 1,047 to 1,222 s each on 16 vCPUs (AMD EPYC, Intel Xeon).", "rev-vdW-DF2 relaxation of a slab in our DFT code (80 atoms): 67 s on 16 vCPUs (Intel Xeon).", "rev-vdW-DF2 single point on a slab in our DFT code, with a search for lower electronic states, 3 runs (80 to 91 atoms): 36 to 705 s each on 16 vCPUs (AMD EPYC, Intel Xeon).", "r²SCAN+rVV10 single point on a slab in our DFT code, with a search for lower electronic states, 2 runs (80 to 91 atoms): 157 to 190 s each on 16 vCPUs (AMD EPYC).", "optB88-vdW single point on a slab in our DFT code, with a search for lower electronic states, 2 runs (80 to 91 atoms): 67 to 129 s each on 16 vCPUs (AMD EPYC, Intel Xeon).", "RPBE single point on a slab in our DFT code, with a search for lower electronic states, 2 runs (80 to 91 atoms): 50 to 153 s each on 16 vCPUs (AMD EPYC, Intel Xeon).", "searches for saddles and their ends with a learned potential, and not DFT (91 atoms): 23 s on one shared H100.", "rev-vdW-DF2 force constants of an adsorbate by finite differences in our DFT code, 2 runs (91 atoms): 816 to 1,031 s each on 16 vCPUs (AMD EPYC, Intel Xeon)."]}